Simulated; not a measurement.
{"formula": "CoAsS", "space_group": "Pmn2_1", "property": "Raman spectrum", "method": {"name": "harmonic modes at Γ, from force constants, Born charges and Raman tensors by perturbation theory in r²SCAN, with Placzek's formula for a powder's areas at 532 nm and 300 K, off resonance", "program": "The DFT code, with our own scripts for the modes, their symmetries and their areas", "known_error": "In our tests on 40 insulators, half of 110 measured Raman lines were met within 1.4%, and nine in ten within 7%."}, "notes": ["Strongest means of largest area. Widths aren't calculated, and a narrow line may stand taller.", "Only a few kinds of bond are examined in naming a mode's motion, so it may also stretch others.", "Polar modes are given at their transverse frequencies, with only the Raman area that is scattered within about 15 cm⁻¹ of those. Their longitudinal and oblique waves scatter at other frequencies, and are left out of the lines, the total and the shares.", "Stability away from Γ wasn't calculated."], "caution": "Some of these results are doubtful; see the notes after them.", "structure": {"cell": {"a": 3.467, "b": 4.585, "c": 5.546}, "sites": [["Co", "2a", 0, 0.2388, 0], ["As", "2a", 0, 0.4585, 0.3758], ["S", "2a", 0, 0.0512, 0.6258]], "relaxed_in": "r²SCAN", "starting_structure": "a measured one from the Crystallography Open Database"}, "values": {"lines_allowed_by_symmetry": 15, "strongest_line_cm-1": null, "strongest_line_percent_of_area": null, "strongest_line_efficiency_1e-9_per_cm_per_sr": null, "total_efficiency_1e-9_per_cm_per_sr": null, "lines": [{"frequency_cm-1": 162, "symmetry": "A2", "area_percent_of_strongest": null, "kinetic_energy_and_motion": "As 60%, Co 37%"}, {"frequency_cm-1": 181, "symmetry": "A1", "area_percent_of_strongest": null, "kinetic_energy_and_motion": "As 72%, Co 19%"}, {"frequency_cm-1": 236, "symmetry": "B2", "area_percent_of_strongest": null, "kinetic_energy_and_motion": "As 90%"}, {"frequency_cm-1": 243, "symmetry": "B1", "area_percent_of_strongest": null, "kinetic_energy_and_motion": "As 47%, S 45%"}, {"frequency_cm-1": 253, "symmetry": "A2", "area_percent_of_strongest": null, "kinetic_energy_and_motion": "S 37%, As 32%, Co 31%; stretches Co–As"}, {"frequency_cm-1": 270, "symmetry": "A1", "area_percent_of_strongest": null, "kinetic_energy_and_motion": "Co 48%, As 38%; stretches Co–As"}, {"frequency_cm-1": 279, "symmetry": "B2", "area_percent_of_strongest": null, "kinetic_energy_and_motion": "Co 96%; stretches Co–As and Co–S"}, {"frequency_cm-1": 287, "symmetry": "A1", "area_percent_of_strongest": null, "kinetic_energy_and_motion": "Co 47%, As 38%, S 15%; stretches Co–As"}, {"frequency_cm-1": 308, "symmetry": "A2", "area_percent_of_strongest": null, "kinetic_energy_and_motion": "S 60%, Co 32%; stretches Co–S"}, {"frequency_cm-1": 316, "symmetry": "B2", "area_percent_of_strongest": null, "kinetic_energy_and_motion": "As 52%, Co 44%; stretches Co–As"}, {"frequency_cm-1": 341, "symmetry": "A1", "area_percent_of_strongest": null, "kinetic_energy_and_motion": "S 88%; stretches Co–S"}, {"frequency_cm-1": 351, "symmetry": "B1", "area_percent_of_strongest": null, "kinetic_energy_and_motion": "Co 56%, S 36%; stretches Co–S and Co–As"}, {"frequency_cm-1": 375, "symmetry": "A1", "area_percent_of_strongest": null, "kinetic_energy_and_motion": "S 54%, Co 43%; stretches Co–S"}, {"frequency_cm-1": 381, "symmetry": "B2", "area_percent_of_strongest": null, "kinetic_energy_and_motion": "S 77%, Co 19%; stretches Co–S"}, {"frequency_cm-1": 391, "symmetry": "B2", "area_percent_of_strongest": null, "kinetic_energy_and_motion": "S 95%"}], "optical_modes_by_where_symmetry_allows_them": {"Raman": "3A2", "Raman and infrared": "5A1 + 2B1 + 5B2"}, "mean_electronic_permittivity": null}, "ground_state": {"method": "r²SCAN", "program": "dft", "energy_above_hull_meV_per_atom": 0, "magnetic_order": "none"}, "notes_on_the_results": {"notes": ["In r²SCAN the crystal has almost no gap, so any laser would be in resonance.", "In r²SCAN the gap is only 0.09 eV, under our limit of 0.1 eV, below which the response to a field may not be converged. So the lines' areas, the permittivity and any longitudinal frequency are unsettled, and nothing that rests on them counts as a value.", "By the unsettled areas, the line of largest area, at 287 cm⁻¹ and of symmetry A1, has an efficiency of 10690 × 10⁻⁹ per cm and steradian, and 42% of the area of all the transverse lines. Together, they have 25247 × 10⁻⁹ per cm and steradian.", "In the vibration at 287 cm⁻¹, with the largest move of an atom taken as 0.1 Å, the first-order changes of length include +0.02 to +0.09 Å for Co–S (2.25 to 2.29 Å long, and changing most at 2.25), −0.12 to +0.05 Å for Co–As (2.32 Å long) and +0.02 Å for As–S (2.33 Å long).", "With a least direct gap of only 1.07 eV in r²SCAN, the Raman strengths are rough, and in our test a gap of 1.2 eV gave ZnO the wrong strongest line. They grow fast as a gap narrows, so any error in the gap shows in them, and a laser of 2.33 eV that is near the real gap, or above it, gives other strengths, by resonance.", "The remaining notes are on the crystal's structure and ground state.", "The crystal's relaxation began in space group P2_1 with 6 atoms in the primitive cell, and ended within 0.03 Å of the higher symmetry of space group Pmn2_1.", "In r²SCAN, a gap as narrow as this crystal's is often half the real one, or less."]}, "run_times": {"this_property": ["r²SCAN DFPT Γ-point phonons with their ground state (6 atoms, 960 k-points): 9.1 min on 16 vCPUs (AMD EPYC).", "r²SCAN DFPT Γ-point phonons, permittivity and Born charges with their ground state (6 atoms, 240 k-points, further k-points of its own for the field's response): 31 s on 16 vCPUs (AMD EPYC).", "r²SCAN DFPT Raman tensors and χ⁽²⁾ with their ground state (6 atoms, 140 k-points, 616-point k-mesh for the density and further k-points of its own for the field's response): 98 s on 16 vCPUs (AMD EPYC).", "Together these used 3.0 vCPU-hours."]}}